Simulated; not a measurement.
{"formula": "NaTlHfF6", "space_group": "P-31c", "property": "refractive index and optical absorption", "method": {"name": "r²SCAN by independent particles, moved to HSE06's gap, without excitons, local fields, phonons or spin–orbit coupling", "program": "dft", "known_error": "In our tests on 54 crystals with direct gaps over 1.2 eV, it missed the refractive index measured below the gap by 3% on average, while Abbe numbers were about a quarter too high, and absorption near the edge was often only half the measured."}, "notes": ["If p, d or f levels of Tl form a band edge, spin–orbit coupling mixes them, which can shrink the spread between polarisations.", "The onsets share the error of HSE06's gap. In our tests on ten halides of Tl or Pb, HSE06 without spin–orbit coupling missed the measured gap by 0.3 eV on average, either way.", "In our tests on five halides of Tl or Pb, HSE06's gap with the coupling was 0.4 to 1.0 eV narrower than the measured one.", "The remaining notes are on the crystal's structure and ground state.", "The gap of a halide in r²SCAN is typically 25 to 35% too narrow, by our tests.", "With spin–orbit coupling a gap in r²SCAN is usually too narrow, so it needn't be nearer the real one than the gap without."], "caution": "Some of these results are doubtful; see the notes after them.", "values": {"refractive_index_at_long_wavelengths": 1.51, "electronic_permittivity": 2.28, "refractive_index_at_589_nm": 1.53, "birefringence_at_long_wavelengths": 0.002, "birefringence_at_589_nm": 0.002, "abbe_number": 48, "onset_of_direct_absorption_at_1_per_μm_eV": 6.73, "onset_above_band_gap_eV": 0.03, "onset_of_direct_absorption_at_10_per_μm_eV": 7.06, "direct_absorption_at_589_nm_per_μm": 0, "efficiency_of_an_ideal_solar_cell_0.5_μm_thick_by_direct_absorption_percent": 0.0}, "structure": {"cell": {"a": 5.847, "c": 11.385}, "sites": [["Na", "2c", "1/3", "2/3", 0.25], ["Tl", "2b", 0, 0, 0], ["Hf", "2d", "2/3", "1/3", 0.25], ["F", "12i", 0.0366, 0.3973, 0.6512]], "relaxed_in": "r²SCAN", "starting_structure": "a calculated one from the Alexandria database"}, "ground_state": {"method": "r²SCAN", "program": "dft", "energy_above_hull_meV_per_atom": 36, "magnetic_order": "none"}, "notes_on_the_results": {"notes": ["Every transition is moved up by 0.77 eV, which makes the least direct gap 6.70 eV, as in HSE06. That is also its band gap.", "The transition across r²SCAN's least direct gap, at Γ, is allowed: its Kane energy 2|p|²/m is 2.62 eV, as a mean over polarisations (0.00 across c and 7.9 along c).", "Some polarisation reaches 1 per μm at 6.70 eV, and at 7.01 eV all of them do, a spread of 0.30 eV. By axis, it is first reached at 7.01 eV across c and 6.70 eV along c.", "Up to 14 eV, the mean ε₂, smoothed by 0.1 eV, has peaks of 3.0 at 7.8 eV, 2.4 at 8.5 eV and 5.2 at 10.0 eV.", "Spin–orbit coupling, which is left out, narrows the least direct gap by 0.25 eV, and may move the onsets by as much."]}, "run_times": {"this_property": ["HSE06 single point with band energies (18 atoms, 32 k-points, bands at 1 k-point): 29 s on 16 vCPUs (Intel Xeon).", "r²SCAN single point with independent-particle optics (18 atoms, 75 k-points, 172 bands, k·p interpolation between the k-points): 94 s on 4 vCPUs (Intel Xeon).", "r²SCAN single point with independent-particle optics (18 atoms, 75 k-points, 1 k-point for the optics, 54 empty bands): 31 s on 4 vCPUs (Intel Xeon).", "Together these used 16 vCPU-minutes."]}}